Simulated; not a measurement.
{"formula": "AgMn3Sn2S8", "space_group": "R3m", "property": "altermagnetism and spin splitting", "method": {"name": "r²SCAN", "program": "dft", "known_error": "Its classing of a given order agreed with a second analysis for all 137 antiferromagnets in our tests, so it is as sure as the calculated order and structure."}, "notes": ["These values belong to the calculated collinear order, which may well not be the real one, and another order would have others.", "The values leave out spin–orbit coupling.", "The remaining notes are on the crystal's structure and ground state.", "Without a U, r²SCAN can turn an insulating sulfide or selenide with moments into a metal, as r²SCAN did GaV₄S₈ in our tests, though most such metals had no gap in HSE06 either.", "r²SCAN can give a metal moments that are too large, or that the real one lacks, and can choose the wrong order."], "caution": "The crystal's structure or ground state is in some doubt; see the notes after the results.", "values": {"is_altermagnet": false, "largest_spin_moment_within_a_sphere_μB": 4.05}, "structure": {"cell": {"a": 7.425, "c": 18.574}, "sites": [["Ag", "3a", 0, 0, 0], ["Mn", "9b", 0.1565, 0.8435, 0.2019], ["Sn", "3a", 0, 0, 0.3594], ["Sn", "3a", 0, 0, 0.7322], ["S", "3a", 0, 0, 0.1306], ["S", "3a", 0, 0, 0.5984], ["S", "9b", 0.1558, 0.8442, 0.4537], ["S", "9b", 0.1764, 0.8236, 0.9465]], "relaxed_in": "r²SCAN", "starting_structure": "a calculated one from the Alexandria database"}, "ground_state": {"method": "r²SCAN", "program": "dft", "energy_above_hull_meV_per_atom": 64, "magnetic_order": "antiferromagnetic", "kind_of_order_is_decided_in_this_method": false}, "notes_on_the_results": {"notes": ["In the calculated order, spins are opposed in 2/3 of the Mn–Mn pairs at 3.49 Å and in none at 3.94 Å. The real crystal's pattern can be another.", "It isn't an altermagnet, since a translation takes one spin's atoms to the other's, which makes the two spins' bands the same at every k-point. None of the orders that were searched is one.", "The remaining notes are on the crystal's structure and ground state.", "The magnetic order is undecided, since the lowest states are too close to rank with confidence.", "In its magnetic order, a distortion strains the crystal by up to 0.5% and shifts atoms by up to 0.03 Å, which is averaged out in the structure that is given."]}}